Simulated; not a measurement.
{"formula": "HfTa2N4", "space_group": "Cmcm", "property": "plasma frequency and Fermi velocity", "method": {"name": "r²SCAN", "program": "The DFT code and BoltzTraP2 26.3.1", "known_error": "In our tests on 28 metals, its plasma frequencies missed the measured ones by 13% in the median and were mostly too high, most of all in the magnets Fe and FeSn, at 1.7 and 2.6 times the measured."}, "notes": ["BoltzTraP2 interpolated the bands from 599 irreducible k-points. The sums over the Fermi surface are at 300 K, without spin–orbit coupling. The plasma frequency is Drude's, unscreened. All electrons are taken to have one mean free path λ, which isn't calculated. Correlations that make electrons heavier are left out."], "values": {"plasma_frequency_eV": 3.46, "rms_fermi_velocity_1e5_m_per_s": 3.87, "resistivity_times_mean_free_path_1e-16_ohm_m2": 17.7, "lowest_plasma_frequency_eV": 2.64, "highest_plasma_frequency_eV": 4.29, "resistivity_times_mean_free_path_along_best_axis_1e-16_ohm_m2": 13.5, "resistivity_times_mean_free_path_along_worst_axis_1e-16_ohm_m2": 23.4}, "structure": {"cell": {"a": 3.015, "b": 10.073, "c": 10.223}, "sites": [["Hf", "4c", 0, 0.1259, 0.25], ["Ta", "8f", 0, 0.3718, 0.0729], ["N", "4a", 0, 0, 0], ["N", "4c", 0, 0.4691, 0.25], ["N", "8f", 0, 0.2745, 0.6195]], "relaxed_in": "r²SCAN", "starting_structure": "a calculated one from the Alexandria database"}, "ground_state": {"method": "r²SCAN", "program": "dft", "energy_above_hull_meV_per_atom": 59, "magnetic_order": "none"}, "notes_on_the_results": {"notes": ["The plasma frequency is 4.29 eV along a, 3.25 along c and 2.64 along b, with a root mean square of 3.46. On their own k-mesh, these sums have 0.34 states per eV and atom at the Fermi level.", "The resistivity times λ is 13.5 × 10⁻¹⁶ Ω m² along a, 19.0 along c and 23.4 along b, with a harmonic mean of 17.7."]}, "run_times": {"this_property": ["r²SCAN single point with band energies, 5 runs (14 atoms, 324 k-points): from 10 s (bands at 96 k-points) to 22 s (bands at 599 k-points) on 16 vCPUs (AMD EPYC), summing to 91 s.", "BoltzTraP2, band interpolation and Boltzmann transport, 3 runs (14 atoms, 4 bands): from 5 s (96 irreducible k-points) to 6 s (599 irreducible k-points) on 4 vCPUs (AMD EPYC), summing to 16 s.", "Together these used 25 vCPU-minutes."]}}